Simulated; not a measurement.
{"formula": "Sr2Pt6SiB", "space_group": "R-3m", "property": "plasma frequency and Fermi velocity", "method": {"name": "r²SCAN", "program": "The DFT code and BoltzTraP2 26.3.1", "known_error": "In our tests on 28 metals, its plasma frequencies missed the measured ones by 13% in the median and were mostly too high, most of all in the magnets Fe and FeSn, at 1.7 and 2.6 times the measured."}, "notes": ["BoltzTraP2 interpolated the bands from 299 irreducible k-points. The sums over the Fermi surface are at 300 K, without spin–orbit coupling. The plasma frequency is Drude's, unscreened. All electrons are taken to have one mean free path λ, which isn't calculated. Correlations that make electrons heavier are left out."], "structure": {"cell": {"a": 5.888, "c": 18.041}, "sites": [["Sr", "6c", 0, 0, 0.2849], ["Pt", "18h", 0.1538, 0.8462, 0.106], ["Si", "3a", 0, 0, 0], ["B", "3b", 0, 0, 0.5]], "relaxed_in": "r²SCAN", "starting_structure": "a calculated one from the Alexandria database"}, "values": {"plasma_frequency_eV": 3.43, "rms_fermi_velocity_1e5_m_per_s": 6.13, "resistivity_times_mean_free_path_1e-16_ohm_m2": 27.4, "lowest_plasma_frequency_eV": 2.9, "highest_plasma_frequency_eV": 3.66, "resistivity_times_mean_free_path_along_best_axis_1e-16_ohm_m2": 24.3, "resistivity_times_mean_free_path_along_worst_axis_1e-16_ohm_m2": 37.0}, "ground_state": {"method": "r²SCAN", "program": "dft", "energy_above_hull_meV_per_atom": 28, "magnetic_order": "none"}, "notes_on_the_results": {"notes": ["The plasma frequency is 3.66 eV in the ab plane and 2.90 along c, with a root mean square of 3.43. On their own k-mesh, these sums have 0.22 states per eV and atom at the Fermi level.", "The resistivity times λ is 24.3 × 10⁻¹⁶ Ω m² in the ab plane and 37.0 along c, with a harmonic mean of 27.4."]}, "run_times": {"this_property": ["r²SCAN single point with band energies (10 atoms, 245 k-points, bands at 55 k-points): 22 s on 4 vCPUs (AMD EPYC).", "r²SCAN single point with band energies, 4 runs (10 atoms, 245 k-points): from 13 s (bands at 146 k-points) to 18 s (bands at 320 k-points) on 16 vCPUs (AMD EPYC), summing to 63 s.", "BoltzTraP2, band interpolation and Boltzmann transport, 3 runs (10 atoms, 6 bands): from 5 s (55 irreducible k-points) to 7 s (146 irreducible k-points) on 4 vCPUs (AMD EPYC), summing to 18 s.", "Together these used 19 vCPU-minutes."]}}